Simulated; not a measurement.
{"material": "Ag(001) on TaN-ended Ta₂N(10−11) (ε-Fe₂N structure)", "family": "metal films on conducting carbides and nitrides", "design": {"metal": "Ag(001)", "substrate": "Ta2N(10-11):TaN"}, "interface": "Ag(001) on TaN-ended Ta₂N(10−11) (ε-Fe₂N structure)", "metal_structure": "fcc", "model": "A clean film on a clean face, at 0 K. It is strained to a common cell with at least six of its atoms to a layer, and never to a smaller one or a multiple of that, even where the two lattices match, so it usually meets the face at many different sites. The work of adhesion is the work to part them, or twice the metal's surface energy if that is less. The contact angle follows from it by the Young–Dupré equation.", "method": "r²SCAN+rVV10 with PAW at 450 eV, in the DFT code. The learned potential PET-MAD searched for the face's reconstruction and the film's placing, and DFT relaxed the lowest that it found, with the ceramic's lower half held and the film's outer layers rigid. There is no dipole correction. Each material's crystal and surface energy, and an insulator's band edges, were calculated once beforehand, and aren't among this design's timed runs.", "check_against_measurements": {"summary": "The work of adhesion was compared with published wetting, mostly read at second hand (Samsonov 1980, Xiao 1996, Nicholas 1998, Frage 2002, and others). Nearly all is of liquid drops, whose works were divided by 0.78, the median ratio of the liquids' measured tensions to the calculated surface energies. Only six pairs on these crystals were scored, too few for a verdict. Changes between Ag, Cu, Co and Ni on TiN were 0.89 J/m² off, against 1.68 for predicting none. The one change of substrate was 2.7 J/m² off, against a single doubtful angle for Co on ZrN, so the least change is supported only for a change of metal. On TiN and TiC, Ag, Cu, Co and Sn came out 0.5 to 1.2 J/m² too high. Pairs that reacted in the laboratory or were disputed were left out, though some are allowed here, such as Co on TiC. The angle was not scored, and the height is unchecked. Those six are all on the rock salt structure. Two that were found later, Cu on Mo₂C and Ag on Ti₂SnC, were missed by 0.1 and 0.2 J/m². The second was calculated to wet fully, so its value is just twice silver's surface energy. The other structures are unchecked, as are films of Sb, Bi and compounds.", "properties": {"work of adhesion": {"bar": "missed, with an error in a change of 1.30 J/m² where at most 0.45 was allowed, on 4 independent changes where 8 were needed", "least_change_taken_as_resolved": "1.5 J/m²"}}}, "warnings": ["This face's ending names its highest atoms, or an ionic crystal's highest cation, which needn't make up its whole outer plane."], "work_of_adhesion_J_per_m2": 1.94, "work_to_part_J_per_m2": 1.94, "work_to_part_before_sides_relax_J_per_m2": 2.19, "work_to_part_by_PET_MAD_J_per_m2": 1.51, "given_back_as_sides_relax_J_per_m2": {"film": 0.12, "ceramic": 0.13}, "contact_angle_degrees": 60, "metal_surface_energy_J_per_m2": 1.29, "ceramic_surface_energy_mean_of_both_faces_J_per_m2": 3.28, "first_layer_above_highest_ceramic_atom_angstrom": 2.11, "first_layer_to_nearest_ceramic_atom": {"Ag–Ta": {"least_angstrom": 2.62, "mean_angstrom": 2.91, "film_atoms": 17, "film_atoms_near_the_least": 13, "near_means_within_angstrom": 0.35}, "Ag–N": {"least_angstrom": 2.37, "mean_angstrom": 3.0, "film_atoms": 17, "film_atoms_near_the_least": 4, "near_means_within_angstrom": 0.35}}, "in_the_top_angstrom_of_a_cell_of_the_bare_face": "2 N and 2 Ta", "area_angstrom2": 141.8, "film_principal_strains": [0.0079, -0.0033], "angle_as_laid_between_film_shortest_in_plane_bond_and_face_shortest_repeat_degrees": 15.8, "k_mesh": [3, 2, 1], "crystals": ["Ta₂N is indexed in P-31m, with a = 5.279 Å, c = 4.921 Å, as DFT relaxed it. It started from the Materials Project's entry mp-1079438, which PET-MAD relaxed first."], "structure_relaxed_by_PET_MAD": {"cell_angstrom": [[-9.147, -4.913, 0.0], [10.572, -9.826, 0.0], [0.0, 0.0, 28.455]], "elements": ["Ta", "Ta", "Ta", "Ta", "Ta", "Ta", "Ta", "Ta", "Ta", "Ta", "Ta", "Ta", "N", "N", "N", "N", "Ta", "Ta", "Ta", "Ta", "N", "N", "N", "N", "Ta", "Ta", "Ta", "Ta", "N", "N", "N", "N", "Ta", "Ta", "Ta", "Ta", "Ta", "Ta", "Ta", "Ta", "Ta", "Ta", "Ta", "Ta", "Ta", "Ta", "Ta", "Ta", "N", "N", "N", "N", "Ta", "Ta", "Ta", "Ta", "N", "N", "N", "N", "Ta", "Ta", "Ta", "Ta", "N", "N", "N", "N", "Ta", "Ta", "Ta", "Ta", "Ta", "Ta", "Ta", "Ta", "Ta", "Ta", "Ta", "Ta", "Ta", "Ta", "Ta", "Ta", "N", "N", "N", "N", "Ta", "Ta", "Ta", "Ta", "N", "N", "N", "N", "Ta", "Ta", "Ta", "Ta", "N", "N", "N", "N", "Ta", "Ta", "Ta", "Ta", "Ag", "Ag", "Ag", "Ag", "Ag", "Ag", "Ag", "Ag", "Ag", "Ag", "Ag", "Ag", "Ag", "Ag", "Ag", "Ag", "Ag", "Ag", "Ag", "Ag", "Ag", "Ag", "Ag", "Ag", "Ag", "Ag", "Ag", "Ag", "Ag", "Ag", "Ag", "Ag", "Ag", "Ag", "Ag", "Ag", "Ag", "Ag", "Ag", "Ag", "Ag", "Ag", "Ag", "Ag", "Ag", "Ag", "Ag", "Ag", "Ag", "Ag", "Ag", "Ag", "Ag", "Ag", "Ag", "Ag", "Ag", "Ag", "Ag", "Ag", "Ag", "Ag", "Ag", "Ag", "Ag", "Ag", "Ag", "Ag"], "positions_angstrom": [[3.146, -8.196, 5.5], [-4.07, -8.196, 5.5], [-2.14, -3.283, 5.5], [1.216, -13.109, 5.5], [0.526, -7.703, 5.998], [2.456, -2.789, 5.998], [-4.76, -2.789, 5.998], [7.742, -7.703, 5.998], [-1.783, -5.879, 6.497], [0.148, -0.966, 6.497], [3.503, -10.792, 6.497], [5.434, -5.879, 6.497], [0.276, -5.761, 6.634], [-6.941, -5.761, 6.634], [5.561, -10.674, 6.634], [-1.655, -10.674, 6.634], [2.37, -5.699, 6.986], [-4.847, -5.699, 6.986], [7.656, -10.612, 6.986], [0.439, -10.612, 6.986], [3.866, -7.167, 7.172], [-3.35, -7.167, 7.172], [-1.419, -2.254, 7.172], [1.936, -12.08, 7.172], [-1.898, -8.73, 7.468], [0.033, -3.817, 7.468], [3.388, -13.643, 7.468], [5.318, -8.73, 7.468], [0.245, -8.614, 7.834], [2.176, -3.701, 7.834], [-5.041, -3.701, 7.834], [7.462, -8.614, 7.834], [2.393, -8.503, 8.128], [-4.824, -8.503, 8.128], [-2.893, -3.59, 8.128], [0.462, -13.416, 8.128], [0.053, -6.654, 8.697], [-7.164, -6.654, 8.697], [5.338, -11.567, 8.697], [-1.878, -11.567, 8.697], [4.318, -6.433, 9.16], [-2.898, -6.433, 9.16], [-0.967, -1.52, 9.16], [2.388, -11.346, 9.16], [0.046, -9.472, 9.782], [1.977, -4.559, 9.782], [-5.24, -4.559, 9.782], [7.263, -9.472, 9.782], [2.184, -9.366, 10.05], [4.115, -4.453, 10.05], [-3.102, -4.453, 10.05], [9.401, -9.366, 10.05], [-2.892, -9.255, 10.329], [-0.957, -4.342, 10.333], [2.399, -14.175, 10.331], [4.33, -9.261, 10.324], [0.529, -5.853, 10.642], [-6.686, -5.859, 10.642], [5.818, -10.77, 10.641], [-1.405, -10.766, 10.637], [1.975, -7.404, 10.96], [-5.24, -7.411, 10.979], [-3.308, -2.497, 10.974], [0.045, -12.318, 10.968], [4.11, -7.326, 11.183], [-3.105, -7.327, 11.196], [-1.171, -2.414, 11.194], [2.186, -12.247, 11.184], [-0.971, -7.167, 11.428], [0.965, -2.256, 11.444], [4.322, -12.083, 11.434], [6.242, -7.165, 11.426], [3.965, -5.36, 11.994], [-3.253, -5.362, 11.991], [9.256, -10.275, 11.978], [2.028, -10.287, 11.973], [0.929, -5.048, 12.599], [-6.294, -5.061, 12.601], [6.208, -9.965, 12.599], [-1.033, -9.977, 12.603], [3.942, -8.196, 13.212], [-3.273, -8.193, 13.233], [-1.333, -3.256, 13.238], [2.027, -13.098, 13.233], [-1.119, -8.04, 13.431], [0.819, -3.108, 13.453], [4.184, -12.949, 13.448], [6.1, -8.031, 13.416], [1.006, -8.079, 13.618], [2.938, -3.159, 13.694], [-4.266, -3.154, 13.672], [8.223, -8.039, 13.655], [2.512, -9.571, 13.921], [4.449, -4.649, 13.977], [-2.737, -4.648, 13.964], [9.74, -9.539, 13.934], [-1.222, -6.115, 14.171], [0.667, -1.186, 14.212], [4.038, -11.013, 14.17], [5.938, -6.138, 14.223], [0.855, -6.145, 14.469], [-6.356, -6.122, 14.466], [6.129, -11.046, 14.472], [-1.086, -11.012, 14.473], [2.866, -5.978, 14.611], [-4.329, -5.919, 14.621], [8.157, -10.79, 14.58], [0.96, -10.84, 14.602], [-1.772, -7.396, 16.659], [-4.72, -9.933, 16.808], [-1.871, -10.267, 16.756], [0.922, -10.525, 17.213], [-8.001, -12.658, 16.693], [-5.014, -12.806, 16.414], [-2.155, -13.27, 16.6], [0.689, -13.431, 16.56], [3.492, -13.561, 16.46], [-5.474, -15.67, 16.903], [-2.619, -16.114, 16.854], [0.518, -16.528, 16.71], [3.339, -16.518, 16.789], [-4.481, -7.162, 17.023], [-2.873, -18.91, 16.834], [-0.018, -19.272, 16.698], [-7.666, -9.498, 16.716], [-2.904, -5.772, 18.871], [-6.112, -8.405, 18.889], [-3.188, -8.749, 18.893], [-0.408, -8.865, 18.882], [-9.215, -10.96, 18.755], [-6.388, -11.252, 18.698], [-3.525, -11.618, 18.749], [-0.72, -11.959, 18.855], [2.209, -12.256, 18.874], [-6.583, -14.032, 18.894], [-3.763, -14.412, 18.801], [-0.89, -14.796, 18.711], [1.934, -15.037, 18.752], [4.763, -15.268, 18.871], [-4.119, -17.331, 18.872], [-1.212, -17.626, 18.821], [1.635, -17.932, 18.853], [-1.65, -7.373, 20.917], [-4.794, -9.974, 20.917], [-1.936, -10.263, 20.917], [0.922, -10.552, 20.917], [-7.939, -12.575, 20.917], [-5.081, -12.864, 20.917], [-2.223, -13.153, 20.917], [0.635, -13.442, 20.917], [3.493, -13.731, 20.917], [-5.368, -15.754, 20.917], [-2.51, -16.044, 20.917], [0.348, -16.332, 20.917], [3.206, -16.622, 20.917], [-4.508, -7.084, 20.917], [-2.796, -18.934, 20.917], [0.062, -19.223, 20.917], [-7.652, -9.685, 20.917], [-2.935, -5.784, 22.955], [-6.08, -8.385, 22.955], [-3.222, -8.674, 22.955], [-0.364, -8.963, 22.955], [-9.225, -10.986, 22.955], [-6.367, -11.275, 22.955], [-3.509, -11.564, 22.955], [-0.651, -11.853, 22.955], [2.207, -12.142, 22.955], [-6.653, -14.165, 22.955], [-3.795, -14.454, 22.955], [-0.937, -14.743, 22.955], [1.921, -15.032, 22.955], [4.779, -15.321, 22.955], [-4.082, -17.344, 22.955], [-1.224, -17.633, 22.955], [1.634, -17.922, 22.955]]}, "structure_relaxed_by_DFT": {"cell_angstrom": [[-9.147, -4.913, 0.0], [10.572, -9.826, 0.0], [0.0, 0.0, 28.455]], "elements": ["Ta", "Ta", "Ta", "Ta", "Ta", "Ta", "Ta", "Ta", "Ta", "Ta", "Ta", "Ta", "N", "N", "N", "N", "Ta", "Ta", "Ta", "Ta", "N", "N", "N", "N", "Ta", "Ta", "Ta", "Ta", "N", "N", "N", "N", "Ta", "Ta", "Ta", "Ta", "Ta", "Ta", "Ta", "Ta", "Ta", "Ta", "Ta", "Ta", "Ta", "Ta", "Ta", "Ta", "N", "N", "N", "N", "Ta", "Ta", "Ta", "Ta", "N", "N", "N", "N", "Ta", "Ta", "Ta", "Ta", "N", "N", "N", "N", "Ta", "Ta", "Ta", "Ta", "Ta", "Ta", "Ta", "Ta", "Ta", "Ta", "Ta", "Ta", "Ta", "Ta", "Ta", "Ta", "N", "N", "N", "N", "Ta", "Ta", "Ta", "Ta", "N", "N", "N", "N", "Ta", "Ta", "Ta", "Ta", "N", "N", "N", "N", "Ta", "Ta", "Ta", "Ta", "Ag", "Ag", "Ag", "Ag", "Ag", "Ag", "Ag", "Ag", "Ag", "Ag", "Ag", "Ag", "Ag", "Ag", "Ag", "Ag", "Ag", "Ag", "Ag", "Ag", "Ag", "Ag", "Ag", "Ag", "Ag", "Ag", "Ag", "Ag", "Ag", "Ag", "Ag", "Ag", "Ag", "Ag", "Ag", "Ag", "Ag", "Ag", "Ag", "Ag", "Ag", "Ag", "Ag", "Ag", "Ag", "Ag", "Ag", "Ag", "Ag", "Ag", "Ag", "Ag", "Ag", "Ag", "Ag", "Ag", "Ag", "Ag", "Ag", "Ag", "Ag", "Ag", "Ag", "Ag", "Ag", "Ag", "Ag", "Ag"], "positions_angstrom": [[3.146, -8.196, 5.5], [-4.07, -8.196, 5.5], [-2.14, -3.283, 5.5], [1.216, -13.109, 5.5], [0.526, -7.703, 5.998], [2.456, -2.789, 5.998], [-4.76, -2.789, 5.998], [7.742, -7.703, 5.998], [-1.783, -5.879, 6.497], [0.148, -0.966, 6.497], [3.503, -10.792, 6.497], [5.434, -5.879, 6.497], [0.276, -5.761, 6.634], [-6.941, -5.761, 6.634], [5.561, -10.674, 6.634], [-1.655, -10.674, 6.634], [2.37, -5.699, 6.986], [-4.847, -5.699, 6.986], [7.656, -10.612, 6.986], [0.439, -10.612, 6.986], [3.866, -7.167, 7.172], [-3.35, -7.167, 7.172], [-1.419, -2.254, 7.172], [1.936, -12.08, 7.172], [-1.898, -8.73, 7.468], [0.033, -3.817, 7.468], [3.388, -13.643, 7.468], [5.318, -8.73, 7.468], [0.245, -8.614, 7.834], [2.176, -3.701, 7.834], [-5.041, -3.701, 7.834], [7.462, -8.614, 7.834], [2.393, -8.503, 8.128], [-4.824, -8.503, 8.128], [-2.893, -3.59, 8.128], [0.462, -13.416, 8.128], [0.053, -6.654, 8.697], [-7.164, -6.654, 8.697], [5.338, -11.567, 8.697], [-1.878, -11.567, 8.697], [4.318, -6.433, 9.16], [-2.898, -6.433, 9.16], [-0.967, -1.52, 9.16], [2.388, -11.346, 9.16], [0.046, -9.472, 9.782], [1.977, -4.559, 9.782], [-5.24, -4.559, 9.782], [7.263, -9.472, 9.782], [2.184, -9.366, 10.05], [4.115, -4.453, 10.05], [-3.102, -4.453, 10.05], [9.401, -9.366, 10.05], [-2.888, -9.26, 10.302], [-0.956, -4.345, 10.307], [2.4, -14.175, 10.303], [4.331, -9.26, 10.299], [0.521, -5.876, 10.615], [-6.694, -5.878, 10.617], [5.806, -10.79, 10.613], [-1.412, -10.789, 10.613], [1.981, -7.409, 10.942], [-5.239, -7.412, 10.961], [-3.309, -2.497, 10.953], [0.045, -12.323, 10.95], [4.107, -7.334, 11.166], [-3.108, -7.338, 11.173], [-1.177, -2.418, 11.171], [2.176, -12.255, 11.166], [-0.971, -7.191, 11.402], [0.961, -2.271, 11.416], [4.315, -12.099, 11.412], [6.245, -7.182, 11.413], [3.944, -5.374, 11.971], [-3.262, -5.374, 11.961], [9.224, -10.283, 11.959], [2.012, -10.297, 11.952], [0.884, -5.088, 12.574], [-6.344, -5.087, 12.582], [6.162, -9.994, 12.577], [-1.06, -10.009, 12.585], [3.925, -8.2, 13.172], [-3.286, -8.206, 13.191], [-1.347, -3.265, 13.189], [2.0, -13.115, 13.195], [-1.156, -8.058, 13.395], [0.778, -3.133, 13.399], [4.147, -12.97, 13.393], [6.066, -8.053, 13.379], [0.973, -8.072, 13.587], [2.901, -3.159, 13.633], [-4.299, -3.149, 13.622], [8.19, -8.033, 13.631], [2.504, -9.566, 13.902], [4.431, -4.645, 13.948], [-2.76, -4.638, 13.932], [9.719, -9.548, 13.908], [-1.272, -6.114, 14.117], [0.618, -1.197, 14.172], [3.994, -11.032, 14.121], [5.897, -6.149, 14.19], [0.81, -6.173, 14.473], [-6.404, -6.172, 14.457], [6.09, -11.078, 14.455], [-1.132, -11.04, 14.478], [2.82, -5.952, 14.546], [-4.381, -5.916, 14.506], [8.117, -10.786, 14.516], [0.912, -10.828, 14.532], [-1.753, -7.408, 16.606], [-4.71, -9.928, 16.716], [-1.882, -10.264, 16.68], [0.916, -10.51, 17.137], [-7.989, -12.662, 16.584], [-4.995, -12.783, 16.321], [-2.158, -13.254, 16.489], [0.657, -13.389, 16.473], [3.428, -13.555, 16.38], [-5.469, -15.645, 16.841], [-2.643, -16.103, 16.783], [0.501, -16.527, 16.621], [3.34, -16.535, 16.691], [-4.463, -7.13, 16.924], [-2.907, -18.906, 16.718], [0.004, -19.276, 16.627], [-7.66, -9.493, 16.648], [-2.908, -5.746, 18.76], [-6.099, -8.391, 18.765], [-3.194, -8.739, 18.78], [-0.413, -8.864, 18.772], [-9.216, -10.964, 18.654], [-6.388, -11.242, 18.603], [-3.519, -11.609, 18.654], [-0.715, -11.954, 18.746], [2.204, -12.249, 18.764], [-6.589, -14.012, 18.78], [-3.771, -14.39, 18.695], [-0.896, -14.784, 18.605], [1.928, -15.033, 18.628], [4.755, -15.268, 18.755], [-4.131, -17.336, 18.761], [-1.224, -17.619, 18.703], [1.633, -17.927, 18.745], [-1.651, -7.367, 20.764], [-4.796, -9.968, 20.764], [-1.938, -10.257, 20.764], [0.92, -10.546, 20.764], [-7.941, -12.569, 20.764], [-5.083, -12.858, 20.764], [-2.225, -13.147, 20.764], [0.633, -13.436, 20.764], [3.491, -13.725, 20.764], [-5.369, -15.748, 20.764], [-2.511, -16.037, 20.764], [0.347, -16.326, 20.764], [3.205, -16.615, 20.764], [-4.509, -7.078, 20.764], [-2.798, -18.927, 20.764], [0.06, -19.216, 20.764], [-7.654, -9.679, 20.764], [-2.937, -5.777, 22.802], [-6.082, -8.378, 22.802], [-3.224, -8.667, 22.802], [-0.366, -8.956, 22.802], [-9.226, -10.979, 22.802], [-6.368, -11.268, 22.802], [-3.51, -11.557, 22.802], [-0.652, -11.846, 22.802], [2.206, -12.135, 22.802], [-6.655, -14.158, 22.802], [-3.797, -14.447, 22.802], [-0.939, -14.736, 22.802], [1.919, -15.025, 22.802], [4.777, -15.314, 22.802], [-4.084, -17.337, 22.802], [-1.226, -17.626, 22.802], [1.632, -17.915, 22.802]]}, "run_times": ["search of a film's placings with PET-MAD (176 atoms): 64 s on 16 vCPUs (Intel Xeon).", "r²SCAN+rVV10 relaxation of a slab, 5 runs (68 to 176 atoms): 105 to 664 s each on 16 vCPUs (AMD EPYC, Intel Xeon)."]}